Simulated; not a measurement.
{"formula": "HfZr2Rh5", "space_group": "Pbam", "property": "electric field gradients and quadrupole couplings", "method": {"name": "r²SCAN", "program": "dft", "known_error": "In our tests on 74 crystals, 83 quadrupole couplings of various elements lay typically 10% from the measured ones, and within 25% four times in five, though small ones can be far off."}, "notes": ["The gradients are for atoms at rest. Vzz is the tensor's principal value of largest size. A coupling is the size of eQVzz/h, for the isotope's tabulated quadrupole moment Q (Stone, IAEA, INDC(NDS)-0833, 2021). A site's number counts its element's sites in the structure's order.", "Spin–orbit coupling is left out, which can move the gradients at and beside Hf. In our tests it moved some heavy elements' by next to nothing, and Bi's in Bi₂Se₃ by over half."], "caution": "Some of these results are doubtful; see the notes after them.", "values": {"sites": {"Hf": {"Vzz_1e21_V_per_m2": 9.45, "asymmetry": 0.46, "Vzz_axis": "towards a neighbouring Rh", "isotope": "177Hf", "quadrupole_coupling_size_MHz": 770, "highest_NQR_line_MHz": 161}, "Zr": {"Vzz_1e21_V_per_m2": -1.16, "asymmetry": 0.7, "isotope": "91Zr", "quadrupole_coupling_size_MHz": 4.93, "highest_NQR_line_MHz": 1.37}, "Rh1": {"Vzz_1e21_V_per_m2": -7.03, "asymmetry": 0.61}, "Rh2": {"Vzz_1e21_V_per_m2": -7.73, "asymmetry": 0.48}, "Rh3": {"Vzz_1e21_V_per_m2": -4.2, "asymmetry": 0.47}}}, "structure": {"cell": {"a": 5.605, "b": 10.915, "c": 4.266}, "sites": [["Hf", "2a", 0, 0, 0], ["Zr", "4h", 0.1572, 0.3539, 0.5], ["Rh", "2c", 0, 0.5, 0], ["Rh", "4g", 0.0982, 0.7569, 0], ["Rh", "4h", 0.1836, 0.1071, 0.5]], "relaxed_in": "r²SCAN", "starting_structure": "a guess, made by putting other elements into another crystal's structure, and relaxing or resizing it with learned potentials"}, "ground_state": {"method": "r²SCAN", "program": "dft", "energy_above_hull_meV_per_atom": 0, "magnetic_order": "none"}, "notes_on_the_results": {"notes": ["At Zr, Rh1, Rh2 and Rh3, a coarser mesh of k-points may change the gradient by up to a quarter, or by 0.04 × 10²¹ V/m² where it is small."]}, "run_times": {"this_property": ["r²SCAN single point with electric field gradients, 2 runs (16 atoms): 22 s (378 k-points) and 36 s (704 k-points) on 16 vCPUs."]}}